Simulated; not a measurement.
{"step": "AlH2(acac)* → AlH(acac)* + H*", "abbreviations": {"acac": "acetylacetonate, C5H7O2"}, "face": "Pt(111)", "about": "Part of a network of reactions for the thermal atomic layer deposition of Pt on itself. The slab was cut from the crystal at rev-vdW-DF2's lattice (a = 3.954 Å), and is 6.8 Å thick, with its lowest 50% of atoms held. In rev-vdW-DF2's tests of this slab with Cl, CO and an adatom, a finer k-mesh than the energies' moved an energy of adsorption by up to 0.02 eV (1.5%), a wider cell (where the site was the same) by 0.03 eV (1.7%), and more held layers by 0.04 eV (2.7%), where the percentages are of those energies' mean size.", "method": "Plane-wave PAW DFT in our DFT code. rev-vdW-DF2 made the structures and vibrations, from starts that learned potentials proposed, and r²SCAN+rVV10, optB88-vdW and RPBE are single points on those structures. optB88-vdW is close kin to rev-vdW-DF2, so their agreement shows little, and RPBE has no dispersion, so it binds large fragments too weakly. A star marks what is adsorbed. Each fragment is alone in its cell on a clean face, where a film that grows is crowded and rough. Energies are electronic, with no zero-point energy unless they say so. The slab is Pt76, with its lowest 38 atoms held, in a cell of 1.29 nm² by 25 Å, with a dipole correction. Its k-mesh is 2×2 shifted for structures and 3×3 shifted for energies, which are extrapolated from a Gaussian smearing of 0.2 eV. Each energy had a search for lower electronic states. rev-vdW-DF2's also tested for a magnet, and the other methods have spin only where it found one. Wavenumbers are with the slab held still, so by the reduced mass the stretch of a bond to one of its atoms is too low, by up to about half where that atom is much the lighter. Reactants and products are each at their lowest found, and apart, from runs that aren't among those timed here. Free molecules and solids were relaxed in rev-vdW-DF2 too, in cells and meshes of their own, and each method has one cutoff for them and the slab. Atoms count as bonded within 1.22 times the sum of their covalent radii plus 0.1 Å, and hollows of different stacking aren't told apart.", "search": "The learned potential PET-MAD began 18 scans and 40 guesses with the bonds half made, and refined the lowest, which it also tried at 24 other places. Another learned potential climbed from 32 copies of the lowest tops. DFT tried 2 of the lowest paths, and a lower one may exist. Moves between sites and conformers are taken to be faster than the step. One calculator jumped between all these structures, which is the likely cause of any warning on its trajectory's energy.", "known_errors": ["Against 15 barriers of small molecules on Ru, Rh, Ir and NiAl, derived from measurements (three are those of functionals that match molecular beams, one of them RPBE), the mean absolute error was 0.41 eV (46% of the mean size) in rev-vdW-DF2, 0.50 (55%) in r²SCAN+rVV10, 0.35 (39%) in optB88-vdW and 0.16 (18%) in RPBE. On average rev-vdW-DF2 put the 7 from the gas 0.56 eV (77%) too low, the 5 splittings on the surface 0.29 eV (31%) too low and the 3 recombinations 0.28 eV (22%) too high. In rev-vdW-DF2, 29 differences between them of over 0.2 eV (0.87 on average) were 58% off, and 86% had the right sign. So rev-vdW-DF2 missed our pass mark (0.2 eV and 25%, with differences under 50% off and 85% right in sign). RPBE met it. Trends between faces are barely tested. No measured case had a halogen, a precursor or a large ligand, or was on Mo or a silicide.", "In all 26 whole reactions that were checked against tabulated enthalpies (of metal halides, carbonyls and RuO₄), all four methods put the way from the gaseous precursor to the film too far uphill, by a mean 1.6 to 1.9 eV a molecule (47% to 57% of the mean size). Their spread doesn't show this error, and how it's shared among the steps is unknown.", "A random 162 steps were searched again on PET-MAD alone, about three times as hard and from another seed. In rev-vdW-DF2 its top was over 0.1 eV lower (about 14% of a typical barrier) in 24, and that much higher in 11. Only 10 of the lower ones were converged saddles that lead to the products, and those were at most 0.5 eV lower.", "As a test of the program alone, VASP made r²SCAN+rVV10 single points on the same structures for 1099 steps of smaller fragments without spin. Its barriers differed from our DFT code's by a mean 0.004 eV (0.6% of their mean size), and by at most 0.03."], "outcome": "The top is a saddle that was converged on DFT's forces, with a negative curvature along its mode. DFT relaxations from its two sides gave the structures before and after it. Those could stop at 0.05 eV/Å, so either may be a shelf and no true minimum. The saddle's mode hardly changes the reacting Al–H distance, so it's mainly another motion, such as a turn, a slide or an approach to the slab.", "top_above_the_reactants_eV": {"rev-vdW-DF2": 0.06, "r²SCAN+rVV10": 0.04, "optB88-vdW": 0.09, "RPBE": 0.16, "range": "0.12 eV, of values near zero (0.05 eV without RPBE)"}, "top_above_the_free_molecule_eV": {"rev-vdW-DF2": -0.25, "r²SCAN+rVV10": -0.58, "optB88-vdW": -0.25, "RPBE": 1.47, "range": "2.05 eV, 322% of their mean size (0.33 eV without RPBE)", "signs": "differ, but only by RPBE's"}, "reaction_energy_eV": {"rev-vdW-DF2": -2.78, "r²SCAN+rVV10": -3.08, "optB88-vdW": -2.68, "RPBE": -2.45, "range": "0.63 eV, 23% of their mean size (0.40 eV without RPBE)", "signs": "agree"}, "rates": {"about": "By transition-state theory, at kT/h over the highest in free energy of the top and the two sides, with no tunnelling, diffusion or count of equivalent paths. Where two fragments meet, a constant is per site, and is to be multiplied by both coverages. The adsorbate's atoms vibrate harmonically on a rigid slab, with imaginary modes and those under 50 cm⁻¹ raised to that, which understates the entropy of what is loosely bound.", "°C": [200, 300, 400], "forward": {"rev-vdW-DF2_zero_point_change_to_the_top_eV": -0.02, "rev-vdW-DF2_prefactor_over_the_top_at_300_°C_per_s": "2.0e+12", "log10_rate_constant_per_s": {"rev-vdW-DF2": [11.9, 12.0, 12.0], "r²SCAN+rVV10": [12.1, 12.2, 12.2], "optB88-vdW": [11.6, 11.7, 11.8], "RPBE": [10.8, 11.1, 11.3], "range": [1.3, 1.1, 0.9], "range_without_RPBE": [0.5, 0.5, 0.4]}}, "backward": {"rev-vdW-DF2_zero_point_change_to_the_top_eV": -0.02, "rev-vdW-DF2_prefactor_over_the_top_at_300_°C_per_s": "7.3e+12", "log10_rate_constant_per_s": {"rev-vdW-DF2": [-17.2, -11.9, -8.2], "r²SCAN+rVV10": [-20.1, -14.4, -10.3], "optB88-vdW": [-16.4, -11.3, -7.7], "RPBE": [-14.7, -9.9, -6.5], "range": [5.4, 4.5, 3.8], "range_without_RPBE": [3.7, 3.1, 2.6]}}, "from_the_gas": {"about": "Of an ideal gas that is trapped at every collision, and then either leaves or takes this step, on 15 sites a nm².", "collisions_per_site_and_s_at_10_Pa": [7100.0, 6500.0, 6000.0], "log10_chance_per_collision": {"rev-vdW-DF2": [-3.6, -4.0, -4.3], "r²SCAN+rVV10": [-0.3, -1.1, -1.8], "optB88-vdW": [-3.5, -4.0, -4.3], "RPBE": [-21.8, -19.1, -17.2], "range": [21.5, 18.0, 15.4], "range_without_RPBE": [3.3, 2.9, 2.5]}}}, "in_rev-vdW-DF2": {"apart": {"AlH2(acac)*": "C to 1 Pt (×2)", "AlH(acac)*": "Al to 1 Pt; C to 1 Pt (×2)", "H*": "H to 3 Pt"}, "along_the_path": {"before": {"eV_against_the_top_on_the_structures_mesh": -0.06, "parting_Al1–H16_Å": 1.6, "bonded": "C to 1 Pt (×2)"}, "top": {"eV_against_the_top_on_the_structures_mesh": 0.0, "parting_Al1–H16_Å": 1.65, "bonded": "C to 1 Pt (×2)"}, "after": {"eV_against_the_top_on_the_structures_mesh": -0.9, "parting_Al1–H16_Å": 3.47, "bonded": "Al to 2 Pt; C to 1 Pt (×2); H to 1 Pt; H to 2 Pt"}}, "at_the_top": {"bonds_to_the_slab_Å": {"C6–Pt(s)": [2.16], "C8–Pt(s)": [2.06]}, "own_bonds_Å": {"C2–C6": 1.52, "Al1–O7": 1.8, "C6–O7": 1.35, "C6–C8": 1.56, "C8–C10": 1.48, "C10–C11": 1.48, "Al1–O15": 1.94, "C10–O15": 1.27, "Al1–H16": 1.65, "Al1–H17": 1.58}, "bader_charge_e": 0.09, "bader_charges_e": {"Al1": 2.33, "C2": 0.02, "C6": 0.6, "O7": -1.27, "C8": -0.13, "C10": 0.81, "C11": 0.0, "O15": -1.23}, "work_function_eV": {"clean": 5.95, "with_it": 5.35}, "d_band_centre_of_the_bonded_atoms_when_clean_eV": -2.18, "largest_move_of_a_slab_atom_Å": 0.19, "wavenumbers_cm-1": "115i 40 65 71 120 152 153 180 234 243 271 314 334 366 390 431 481 502 556 606 617 631 691 735 779 900 920 957 981 1004 1063 1112 1202 1227 1271 1334 1337 1368 1385 1395 1408 1486 1550 1921 2632 2871 2894 2938 2967 3010 3063", "structure_Å": "Al1 0.00 0.00 3.65; C2 1.10 3.56 2.86; H3 1.97 4.02 2.35; H4 0.25 4.25 2.81; H5 1.36 3.40 3.92; C6 0.73 2.21 2.26; O7 -0.28 1.64 2.94; C8 1.91 1.22 2.01; H9 1.36 0.26 1.83; C10 2.59 0.90 3.28; C11 4.01 1.19 3.57; H12 4.63 0.57 2.90; H13 4.24 2.23 3.29; H14 4.26 0.99 4.62; O15 1.85 0.32 4.13; H16 0.08 -1.09 2.41; H17 -0.83 -0.30 4.96; Pt(s) 0.16 2.46 0.19; Pt(s) 2.76 1.38 0.14"}}, "notes": ["In RPBE the reactant lies above the free molecule at this structure, so that method's rates here mean little.", "No barrier was sought between the gas and its adsorbed state."], "doubts": ["Some of these results are doubtful; see the notes after them."], "notes_on_the_results": {"doubts": ["AlH(acac)* has a pose 0.86 eV lower in rev-vdW-DF2 that counts as broken, though its Al–H distance is only 2.22 Å, so its energy depends on where a bond is taken to end."]}, "run_times": ["a search for a fragment's poses with the learned potential PET-MAD (93 atoms): 874 s on 16 vCPUs (AMD EPYC).", "a search for a step's saddles with the learned potential PET-MAD (93 atoms): 1,075 s on 16 vCPUs (AMD EPYC).", "rev-vdW-DF2 search for a saddle and its ends in our DFT code, with the learned potential PET-MAD choosing the steps (93 atoms): 1,200 s on 16 vCPUs (AMD EPYC).", "rev-vdW-DF2 relaxation of a slab in our DFT code (76 atoms): 85 s on 16 vCPUs (Intel Xeon).", "rev-vdW-DF2 single point on a slab in our DFT code, with a search for lower electronic states, 3 runs (76 to 93 atoms): 26 to 1,043 s each on 16 vCPUs (AMD EPYC, Intel Xeon).", "r²SCAN+rVV10 single point on a slab in our DFT code, with a search for lower electronic states, 2 runs (76 to 93 atoms): 201 to 712 s each on 16 vCPUs (AMD EPYC, Intel Xeon).", "optB88-vdW single point on a slab in our DFT code, with a search for lower electronic states, 2 runs (76 to 93 atoms): 106 to 130 s each on 16 vCPUs (AMD EPYC).", "RPBE single point on a slab in our DFT code, with a search for lower electronic states, 2 runs (76 to 93 atoms): 88 to 248 s each on 16 vCPUs (Intel Xeon).", "searches for saddles and their ends with a learned potential, and not DFT (93 atoms): 23 s on one shared H100.", "rev-vdW-DF2 force constants of an adsorbate by finite differences in our DFT code, 3 runs (93 atoms): 965 to 1,745 s each on 16 vCPUs (AMD EPYC, Intel Xeon)."]}